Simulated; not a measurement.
{"formula": "Ca6InGa", "space_group": "I4/mmm", "property": "electric field gradients and quadrupole couplings", "method": {"name": "r²SCAN", "program": "dft", "known_error": "In our tests on 74 crystals, 83 quadrupole couplings of various elements lay typically 10% from the measured ones, and within 25% four times in five, though small ones can be far off."}, "notes": ["The gradients are for atoms at rest. Vzz is the tensor's principal value of largest size. A coupling is the size of eQVzz/h, for the isotope's tabulated quadrupole moment Q (Stone, IAEA, INDC(NDS)-0833, 2021). A site's number counts its element's sites in the structure's order.", "Spin–orbit coupling is left out, which can move the gradients at and beside In. In our tests it moved some heavy elements' by next to nothing, and Bi's in Bi₂Se₃ by over half."], "caution": "Some of these results are doubtful; see the notes after them.", "structure": {"cell": {"a": 5.381, "c": 19.118}, "sites": [["Ca", "4e", 0, 0, 0.2495], ["Ca", "8g", 0, 0.5, 0.0947], ["In", "2a", 0, 0, 0], ["Ga", "2b", 0, 0, 0.5]], "relaxed_in": "r²SCAN", "starting_structure": "a calculated one from the Alexandria database"}, "values": {"sites": {"Ca1": {"Vzz_1e21_V_per_m2": 0.1, "asymmetry": 0.0, "isotope": "43Ca", "quadrupole_coupling_size_MHz": 0.096, "highest_NQR_line_MHz": 0.021}, "Ca2": {"Vzz_1e21_V_per_m2": 0.19, "asymmetry": 0.65, "isotope": "43Ca", "quadrupole_coupling_size_MHz": 0.188, "highest_NQR_line_MHz": 0.038}, "In": {"Vzz_1e21_V_per_m2": -2.86, "asymmetry": 0.0, "isotope": "115In", "quadrupole_coupling_size_MHz": 53.5, "highest_NQR_line_MHz": 8.91}, "Ga": {"Vzz_1e21_V_per_m2": -2.22, "asymmetry": 0.0, "Vzz_axis": "along c", "isotope": "69Ga", "quadrupole_coupling_size_MHz": 9.17, "highest_NQR_line_MHz": 4.59}}}, "ground_state": {"method": "r²SCAN", "program": "dft", "energy_above_hull_meV_per_atom": 84, "magnetic_order": "none"}, "notes_on_the_results": {"notes": ["At Ga, a coarser mesh of k-points changes the gradient by 8%.", "By Löwdin's projections, Ga's p orbital along the axis of Vzz holds 1.00 electrons, and the two across it 0.78 each on average. These counts move charge from anions to cations, so they compare only between sites with like neighbours, and to about 0.03 electron. In our tests such counts followed large changes of a gradient, but not always those of about 10%.", "At Ca1, Ca2 and In, a coarser mesh of k-points may change the gradient by up to a quarter, or by 0.04 × 10²¹ V/m² where it is small."]}, "run_times": {"this_property": ["r²SCAN single point with electric field gradients (8 atoms, 1,728 k-points): 12 s on 16 vCPUs (AMD EPYC).", "r²SCAN single point with electric field gradients (8 atoms, 800 k-points): 15 s on 4 vCPUs (AMD EPYC).", "r²SCAN single point (8 atoms, 392 k-points): 10 s on 4 vCPUs (AMD EPYC).", "Together these used 4.9 vCPU-minutes."]}}